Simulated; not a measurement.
{"formula": "Ba2In2O5", "space_group": "Ima2", "property": "point defect", "of": {"defect": "Sn on In's site", "site": ["In", "4a", 0, 0, 0.4952]}, "method": {"name": "DD-RSH-CAM supercell at one k-point, with the atoms held where r²SCAN left them after a search in PBEsol, and corrected for its size", "program": "VASP 6.6.1, with our DFT code for the band gap and the permittivities, and pydefect 0.10.1 for the correction", "known_error": "Seventeen donors' levels were 0.19 eV from measured ones on average, but the six deeper than 0.1 eV were 0.4 off and the worst 1.7."}, "notes": ["Charges from +1 to −1 were calculated, in a supercell of 90 atoms whose images lie 12.6 Å apart. There, at one mean-value k-point, away from Γ, VASP relaxed nine defect structures with PBEsol, and then, with r²SCAN, the best at each charge that the defect held. A relaxation stops, often at its first step in the second functional, once it is predicted to gain under 4 meV more in the first or 8 meV in the second, and that gain is counted. One that runs out of steps may have up to 50 meV left. The size correction (after Kumagai and Oba) uses a static permittivity of 13.0 to 16.7 by axis. Of two sites it is on the one that is lowest at a charge of +1, by 0.38 eV in PBEsol. Its other charges were started only there, and on another site its levels may differ.", "Only the nearest neighbours are listed, so longer bonds may be left out.", "The remaining notes are on the crystal's structure and ground state.", "The gap of an oxide of Zn, Cd, In or tetravalent Sn in r²SCAN is often half the real one."], "caution": "Some of these results are doubtful; see the notes after them.", "structure": {"cell": {"a": 16.709, "b": 6.135, "c": 5.983}, "sites": [["Ba", "8c", 0.1089, 0.0153, 0], ["In", "4a", 0, 0, 0.4952], ["In", "4b", 0.25, 0.5633, 0.0263], ["O", "4b", 0.25, 0.6332, 0.3687], ["O", "8c", 0.0081, 0.7459, 0.2488], ["O", "8c", 0.1371, 0.0537, 0.4742]], "relaxed_in": "r²SCAN", "starting_structure": "a calculated one from the Materials Project"}, "values": {"host_band_gap_eV": 3.26, "stable_charges": [1, 0], "further_charges_may_be_stable": true, "transition_levels": [{"charges": "+1/0", "above_valence_band_eV": 3.25, "below_conduction_band_eV": 0.02, "kind": "shallow donor"}]}, "ground_state": {"method": "r²SCAN", "program": "our DFT code", "energy_above_hull_meV_per_atom": 1, "magnetic_order": "none"}, "notes_on_the_results": {"notes": ["VASP then ran DD-RSH-CAM on two of the defect's structures and on the perfect cell, with the atoms held. Those are the states that were stable in r²SCAN or might become so, and the hybrid hasn't tested any other charge. The valence-band top is the perfect cell's highest level, moved by r²SCAN's step from its k-point to the true top, and the gap of 3.3 eV is DD-RSH-CAM's by our DFT code. DD-RSH-CAM's share of exact exchange falls from 100% at short range to 24% at long range, which is the inverse of the crystal's electronic permittivity, and is half way between at 0.4 Å.", "As the Fermi level rises through the gap, the defect's charge goes from +1 to 0. (+1/0) is shallow: no deeper state of its electron was found, and a hydrogen-like model with a calculated band mass of 0.28 free-electron masses binds it by roughly 0.019 eV. No negative state was found to be stable in the gap.", "Counting from the valence-band top, the study from r²SCAN's energies, in HSE06's gap of 2.2 eV, has (+1/0) shallow, about 0.019 eV from the conduction-band bottom by a hydrogen-like model.", "At a charge of +1, it has 6 O at 2.06 to 2.20 Å, where In had 6 O at 2.14 to 2.32 Å.", "In DD-RSH-CAM some of the charge is in a band at a charge of 0, so that state is left out.", "At a charge of −1 the extra electrons spread widely from each of the search's usual starting structures that settled in PBEsol, whose conduction band lies too low. So four distorted starting structures were relaxed again at a k-point where that band lies 0.65 eV higher. None gave a settled structure with those electrons localised in the gap. A DX centre isn't ruled out.", "These further numbers aren't settled. A state at a charge of 0 isn't counted, since some of the charge is in a band. If it is counted, then by DD-RSH-CAM's own states, at +1 and 0, (+1/0) lies 0.01 eV below the conduction-band bottom. The energy of so spread an electron depends on the cell. At its one k-point, the perfect crystal's lowest empty level lies 0.59 eV above the conduction-band bottom, and the electron gains up to 0.37 eV by exchange with itself.", "A shallow level's depth isn't the hybrid's own, since the model takes its mass and permittivity from the study in r²SCAN. In our tests on nine oxides of Zn, Cd or main-group metals, DD-RSH-CAM's gap was always wider than the measured one, by 0.7 eV on average. So this gap may be too wide, and levels may lie nearer one edge or both than is given.", "The remaining notes are on the crystal's structure and ground state.", "Learned potentials relaxed some other structures of this formula and put them higher, and DFT didn't calculate them, so one may still be lower."]}, "run_times": {"this_property": ["Our DFT code, r²SCAN DFPT permittivity and Born charges with their ground state (18 atoms, 72 k-points, further k-points of its own for the field's response): 63 s on 16 vCPUs (AMD EPYC).", "Our DFT code, RPA@r²SCAN dielectric matrix at one q-point with its ground state (18 atoms, 4 k-points, 1,279 empty bands, 150 eV screening cutoff): 43 s on 16 vCPUs (AMD EPYC).", "Our DFT code, DD-RSH-CAM single point (18 atoms, 64 k-points): 3.6 min on 16 vCPUs (AMD EPYC).", "Our DFT code, r²SCAN single point (18 atoms, 32 k-points): 19 s on 4 vCPUs (Intel Xeon Platinum 8375C).", "Our DFT code, HSE06 single point (18 atoms, 64 k-points): 1.8 min on 16 vCPUs (AMD EPYC).", "Our DFT code, r²SCAN single point with band energies (18 atoms, 64 k-points, bands at 4 k-points): 21 s on 4 vCPUs (AMD EPYC).", "Our DFT code, r²SCAN DFPT Γ-point phonons, permittivity and Born charges with their ground state (18 atoms, 72 k-points, further k-points of its own for the field's response): 2.1 min on 16 vCPUs (Intel Xeon).", "pydefect, finite-size charge corrections, 9 runs: 2 to 3 s each on 4 vCPUs, summing to 19 s.", "Its runs, timed or not, include those on the perfect crystal, and the semilocal search for the defect's structures."]}}